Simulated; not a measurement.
{"formula": "Cr2AlB2", "space_group": "P4/mbm", "property": "electric field gradients and quadrupole couplings", "method": {"name": "r²SCAN", "program": "dft", "known_error": "In our tests on 74 crystals, none a known magnet or with a U, 83 quadrupole couplings lay typically 10% from the measured ones, but small ones can be far off, and in four salts with nearly degenerate d orbitals Fe's Mössbauer splittings were mostly 1.6 to 3 times too large."}, "notes": ["The gradients are for atoms at rest. Vzz is the tensor's principal value of largest size. A coupling is the size of eQVzz/h, for the isotope's tabulated quadrupole moment Q (Stone, IAEA, INDC(NDS)-0833, 2021).", "The gradients are those of the magnetic state, whose order, uneven filling of the orbitals or slight distortion can give a site a gradient or an asymmetry that the structure's symmetry forbids. Where it makes a site's atoms differ, the largest is given. An NQR line leaves out the hyperfine field of that order, which would split it.", "The remaining notes are on the crystal's structure and ground state.", "r²SCAN puts the magnetic metals Cr, Fe and Co too low in energy beside many of their compounds, so one that has been made can seem unstable, most of all where that element is among its competing phases."], "caution": "Some of these results are doubtful; see the notes after them.", "values": {"sites": {"Cr": {"Vzz_1e21_V_per_m2": -0.21, "asymmetry": 0.32, "isotope": "53Cr", "quadrupole_coupling_size_MHz": 0.775, "highest_NQR_line_MHz": 0.394}, "Al": {"Vzz_1e21_V_per_m2": -0.21, "asymmetry": 0.0, "Vzz_axis": "along c", "isotope": "27Al", "quadrupole_coupling_size_MHz": 0.743, "highest_NQR_line_MHz": 0.223}, "B": {"Vzz_1e21_V_per_m2": -0.28, "asymmetry": 0.52, "isotope": "11B", "quadrupole_coupling_size_MHz": 0.272, "highest_NQR_line_MHz": 0.142}}}, "structure": {"cell": {"a": 5.568, "c": 2.928}, "sites": [["Cr", "4g", 0.1717, 0.6717, 0], ["Al", "2b", 0, 0, 0.5], ["B", "4h", 0.3869, 0.8869, 0.5]], "relaxed_in": "r²SCAN", "starting_structure": "a calculated one from the Alexandria database"}, "ground_state": {"method": "r²SCAN", "program": "dft", "energy_above_hull_meV_per_atom": 23, "magnetic_order": "antiferromagnetic"}, "notes_on_the_results": {"notes": ["By Löwdin's projections, Al's p orbital along the axis of Vzz holds 0.76 electrons, and the two across it 0.64 each on average. These counts move charge from anions to cations, so they compare only between sites with like neighbours, and to about 0.03 electron. In our tests an imbalance of under 0.2 electron followed the gradient poorly.", "At Cr and B, a coarser mesh of k-points may change the gradient by up to a quarter, or by 0.04 × 10²¹ V/m² where it is small.", "The remaining notes are on the crystal's structure and ground state.", "The crystal lies 23 meV per atom above another structure of this formula, one from the Materials Project in space group Cmmm.", "DFT often gives a metal weak moments that the real one lacks, so this one's may not be real."]}, "run_times": {"this_property": ["r²SCAN single point with electric field gradients, 2 runs (10 atoms, spin-polarised): 36 s (1,920 k-points) and 90 s (4,356 k-points) on 16 vCPUs (AMD EPYC).", "r²SCAN single point (10 atoms, 980 k-points, spin-polarised): 23 s on 16 vCPUs (AMD EPYC).", "Together these used 40 vCPU-minutes."]}}